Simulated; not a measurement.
{"formula": "Cu2ZnO4", "space_group": "Fd-3m", "property": "surface energy and band edges", "of": {"face": "(3 1 1)", "terminations": ["2 O (out of 3 O), with O at 0.19 Å beneath it as cut", "O (out of 3 O), with Cu at 0.54 Å beneath it as cut"]}, "method": {"name": "r²SCAN on a slab, with HSE06 for the band edges that are marked so", "program": "dft", "known_error": "Magnets with a gap are untested, and on ten faces of other crystals ionisation energies were on average 0.8 eV too low in r²SCAN and 0.4 eV off in HSE06, and up to 1.7 and 1.1 too low."}, "notes": ["The slab was started in the crystal's magnetic order, and no other was tried at the face.", "The band edges given are the crystal's own.", "The surface stress is rough: in our test on one face of a metal, it went from 0.8 to 1.9 N/m with the mesh and the thickness.", "The moments are sizes, for each element's outermost atoms, however deep those lie. Each is within a sphere whose radius is about 0.4 of its atom's shortest bond, so a change in that bond at the face changes the value by that alone.", "The cut shares one plane's atoms unevenly between the two sides, and a face that ends in a whole plane can have very different values.", "The cut breaks 14.1 Cu–O (1.98 Å) and 5.3 Zn–O (1.95 Å) bonds per nm², for the two new faces together.", "The slab's two sides differ, so its energy and stress are their means, and any pair of numbers is in the order of the terminations.", "The slab's atoms weren't shaken in DFT, so any distortion that orders the orbitals at the face may have been missed. In our tests with a U on six faces whose ions have a choice of orbitals, shaking lowered two surface energies, by 12 and 23%.", "The slab is bare and stoichiometric. A learned potential (PET-OMat) chose its cut and starting positions, from which r²SCAN relaxed it, with its middle held. A reconstruction may have been missed.", "The remaining notes are on the crystal's structure and ground state.", "A non-collinear magnetic order, of which none was calculated, may be lower.", "r²SCAN can choose the wrong magnetic order, or give one to a crystal that really has none."], "caution": "Some of these results are doubtful; see the notes after them.", "values": {"mean_surface_energy_J_per_m2": 1.29, "ionisation_energy_eV": [6.36, 6.97], "electron_affinity_eV": [6.02, 6.63], "ionisation_energy_hse06_eV": [6.66, 8.08], "electron_affinity_hse06_eV": [5.05, 6.47], "work_function_eV": [6.14, 6.75], "mean_tensile_surface_stress_averaged_over_directions_N_per_m": 1.4, "outer_atoms_move_out_from_slab_middle_A": [{"O": 0.07}, {"O": -0.41}], "moment_within_spheres_of_topmost_atoms_μB": [{"O": {"least": 0.09, "greatest": 0.47}, "Cu": {"least": 0, "greatest": 0.75}}, {"O": 0.42, "Cu": 0.03}], "their_moment_within_spheres_in_the_crystal_μB": [{"O": 0.45, "Cu": 1.03}, {"O": 0.45, "Cu": 1.03}]}, "structure": {"origin_choice": 2, "cell": {"a": 8.268}, "sites": [["Cu", "16c", 0, 0, 0], ["Zn", "8b", 0.375, 0.375, 0.375], ["O", "32e", 0.239, 0.239, 0.239]], "relaxed_in": "r²SCAN", "starting_structure": "a calculated one from the Materials Project", "slab": {"atoms": 112, "thickness_A": 19.9, "surface_cell": {"a": 5.85, "b": 10.13, "gamma": 106.8}}}, "ground_state": {"method": "r²SCAN", "program": "dft", "energy_above_hull_meV_per_atom": 0, "magnetic_order": "ferromagnetic"}, "notes_on_the_results": {"notes": ["The slab has no gap. That may be because its faces have states of their own or charge passes between them, but also because its d or f electrons have filled other orbitals than in the crystal, so all its values are doubtful.", "HSE06 was run on a mesh that is coarse for a slab with no gap, so its band edges are less sure.", "HSE06 changes the step in potential across the face by 0.6 eV, far more than usual, so its band edges are less sure.", "Another cut of this face gives 1.39 J/m², as the mean of its two sides.", "The remaining notes are on the crystal's structure and ground state.", "Without a U, the gap in r²SCAN of a compound with moments on an open d shell can be several times too narrow."]}, "run_times": {"this_property": ["The learned potential PET-OMat, first guess at the structure, which DFT may not use (14 atoms): 8 s on 4 vCPUs (AMD EPYC).", "The learned potential PET-OMat, screening and relaxations of candidate slabs, 4 runs: from 81 s (at most 96 atoms, 1 face) to 5.4 min (at most 96 atoms, 6 faces) on 16 vCPUs (AMD EPYC), summing to 13 min.", "r²SCAN single point, 34 runs (spin-polarised): from 19 s (42 atoms, 16 k-points, cell with vacuum) to 11 min (112 atoms, 15 k-points, cell with vacuum) on 16 vCPUs (AMD EPYC), summing to 2.0 h.", "r²SCAN single point, 3 runs (14 atoms, spin-polarised): from 26 s (200 k-points) to 42 s (210 k-points) on 4 vCPUs (AMD EPYC), summing to 1.7 min.", "r²SCAN single point, 7 runs (spin-polarised, cell with vacuum): from 9.6 min (112 atoms, 60 k-points) to 16 min (140 atoms, 60 k-points) on 32 vCPUs (AMD EPYC), summing to 86 min.", "r²SCAN relaxation in a fixed cell, 17 runs (spin-polarised, cell with vacuum): from 28 s (42 atoms, 16 k-points, 6 steps) to 12 min (140 atoms, 12 k-points, 8 steps) on 16 vCPUs (AMD EPYC), summing to 76 min.", "r²SCAN relaxation in a fixed cell, 3 runs (28 k-points, spin-polarised, cell with vacuum): from 8.2 min (112 atoms, 6 steps) to 12 min (140 atoms, 8 steps) on 32 vCPUs (AMD EPYC), summing to 29 min.", "HSE06 single point with band energies (14 atoms, 4×4×4 k-mesh, bands at 2 k-points, spin-polarised): 24 s on 16 vCPUs (AMD EPYC).", "r²SCAN single point with band energies, 2 runs (14 atoms, bands at 1 k-point, spin-polarised): 9 s (4×4×4 k-mesh) and 10 s (5×5×5 k-mesh) on 4 vCPUs (AMD EPYC).", "r²SCAN single point with band energies, 2 runs (140 atoms, spin-polarised, cell with vacuum): 9.3 min (49 k-points, bands at 16 k-points) and 11 min (15 k-points, bands at 18 k-points) on 16 vCPUs (AMD EPYC).", "HSE06 single point, 2 runs (42 atoms, 16 k-points, spin-polarised, cell with vacuum): 4.2 to 4.7 h each on 16 vCPUs (AMD EPYC).", "HSE06 single point, 3 runs (spin-polarised, cell with vacuum): from 2.2 h (84 atoms, 6 k-points) to 5.0 h (70 atoms, 8 k-points) on 32 vCPUs (AMD EPYC), summing to 12 h.", "HSE06 single point, with its SCF unconverged, 2 runs (8 k-points, spin-polarised, cell with vacuum): 13 min (70 atoms) and 21 min (84 atoms) on 32 vCPUs (AMD EPYC).", "HSE06 single point, unfinished, 2 runs (84 atoms, spin-polarised, cell with vacuum): 5.0 h (8 k-points) and 5.0 h (9 k-points) on 32 vCPUs (AMD EPYC).", "Together these used 983 vCPU-hours.", "These runs were for 8 cuts of its faces together."]}}